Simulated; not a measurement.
{"formula": "WAs2", "space_group": "Cmc2_1", "property": "plasma frequency and Fermi velocity", "method": {"name": "r²SCAN", "program": "The DFT code and BoltzTraP2 26.3.1", "known_error": "In our tests on 28 metals, its plasma frequencies missed the measured ones by 13% in the median and were mostly too high, most of all in the magnets Fe and FeSn, at 1.7 and 2.6 times the measured."}, "notes": ["BoltzTraP2 interpolated the bands from 352 irreducible k-points. The sums over the Fermi surface are at 300 K, without spin–orbit coupling. The plasma frequency is Drude's, unscreened. All electrons are taken to have one mean free path λ, which isn't calculated. Correlations that make electrons heavier are left out."], "caution": "The crystal's structure or ground state is in some doubt; see the notes after the results.", "values": {"plasma_frequency_eV": 2.13, "rms_fermi_velocity_1e5_m_per_s": 4.11, "resistivity_times_mean_free_path_1e-16_ohm_m2": 50.0, "lowest_plasma_frequency_eV": 1.74, "highest_plasma_frequency_eV": 2.3, "resistivity_times_mean_free_path_along_best_axis_1e-16_ohm_m2": 39.1, "resistivity_times_mean_free_path_along_worst_axis_1e-16_ohm_m2": 99.6}, "structure": {"cell": {"a": 3.295, "b": 11.732, "c": 5.308}, "sites": [["W", "4a", 0, 0.0944, 0], ["As", "4a", 0, 0.2962, 0.209], ["As", "4a", 0, 0.4339, 0.8748]], "relaxed_in": "r²SCAN", "starting_structure": "a calculated one from the Alexandria database"}, "ground_state": {"method": "r²SCAN", "program": "dft", "energy_above_hull_meV_per_atom": 68, "magnetic_order": "none"}, "notes_on_the_results": {"notes": ["The plasma frequency is 2.30 eV along a, 2.30 along c and 1.74 along b, with a root mean square of 2.13. On their own k-mesh, these sums have 0.18 states per eV and atom at the Fermi level.", "The resistivity times λ is 39.1 × 10⁻¹⁶ Ω m² along c, 41.1 along a and 99.6 along b, with a harmonic mean of 50.0.", "The remaining notes are on the crystal's structure and ground state.", "Another structure of this formula, one from the Materials Project in space group C2/m, lies 51 meV per atom below the crystal."]}, "run_times": {"this_property": ["r²SCAN single point with band energies (6 atoms, 480 k-points, bands at 136 k-points): 20 s on 4 vCPUs (Intel Xeon).", "r²SCAN single point with band energies, 2 runs (6 atoms, 480 k-points): 11 s (bands at 352 k-points) and 19 s (bands at 320 k-points) on 16 vCPUs (Intel Xeon).", "BoltzTraP2, band interpolation and Boltzmann transport, 2 runs (6 atoms, 4 bands): 3 s (136 irreducible k-points) and 4 s (352 irreducible k-points) on 4 vCPUs (Intel Xeon).", "Together these used 9.8 vCPU-minutes."]}}